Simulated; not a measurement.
{"material": "amorphous SiO₂/largely crystalline HfO₂ with an oxide layer of 50% Mo and 50% Yb", "family": "dipole layers between amorphous silica and largely crystalline hafnia", "design": {"dopant": "Yb", "codopant": "Mo", "share": 50}, "added_cations_1e14_per_cm2": {"Mo": 3.63, "Yb": 3.63}, "method": "Learned potentials made this structure. NEP89 quenched the two films, and PET-MAD relaxed them, and then, with every mass set to 25 u, melted the middle of the stack at 5000 K, held it at 3200 K for 4.5 ps, cooled it to 1400 K in 9 ps and then to 100 K, and relaxed it. r²SCAN in VASP at 420 eV (PAW, Γ point, dipole correction) then relaxed it for up to 12 steps, towards 0.12 eV/Å. Atoms tagged 0 stayed where the potentials put them, and those tagged 2 moved as one body. A threshold shift is the vacuum step of a blank, which is the same stack with a layer of HfO₂, less this stack's. The learned potential is poor for open 4f shells, so it melted Lu in place of Yb, and only the DFT relaxation tells the two apart. There Yb is trivalent, with its 4f electrons held in the core, so their levels are left out of the gap. Our DFT code has no PAW file of Eu, Gd or Yb with 4f in the core, so VASP calculated these cells. The undoped ones are our DFT code's.", "check_against_measurements": "This method missed its check: for six elements, differences between mean shifts were 0.32 V off, where 0.25 was allowed and predicting no change gives 0.44. That supports a large change's direction, and not its size. The other quantities are unchecked. No measured shift was compared for Mo. No measured shift was compared for Yb.", "limits": "There is no silicon channel, gate metal or fixed charge, and the layer was put at the interface by hand. The potentials have no explicit long-range electrostatics. PET-MAD's energies favour large dipoles more than r²SCAN's do, so it probably exaggerates differences between layers. The slab's free faces can set its gap. The melt's height is fixed by an assumed volume for each oxide, which the added thickness mostly repeats.", "note": "This is one small glass. Its step scatters from glass to glass by 0.6 to 1.2 V, depending on the layer, so only the mean of many is a prediction. A state's shares are of its weight inside VASP's PAW spheres, and another division would give other shares.", "zero_of_the_shifts": "The blank only adds HfO₂ to HfO₂, which should shift nothing, yet its vacuum step lies 0.26 ± 0.05 V from that of the stack with no layer, for an unknown cause. So the zero of these shifts is unsure by about that much, and those from the blank were mostly more negative than the measured ones. This layer's mean shift is negative from the blank and positive from the stack with no layer, so the calculation doesn't show which way it moves a threshold.", "threshold_shift_of_all_cells_V": {"mean": -0.118, "standard_error": 0.078, "cells": 128, "mean_from_the_stack_with_no_layer": 0.147}, "r2SCAN": {"vacuum_step_hafnia_less_silica_eV": -1.036, "slab_gap_eV": 2.243, "highest_filled_state_shares": {"O": 0.93, "Si": 0.0, "Hf": 0.06, "Mo": 0.0, "Yb": 0.0}, "lowest_empty_state_shares": {"O": 0.24, "Si": 0.01, "Hf": 0.0, "Mo": 0.71, "Yb": 0.05}, "threshold_shift_V": -0.018, "largest_force_left_eV_per_angstrom": 0.16, "dopants": {"Mo": {"effective_coordination_number": 4.16, "oxygen_bond_angstrom": 1.805, "share_of_its_oxygens_on_Si": 0.29, "share_of_its_oxygens_on_Hf": 0.24}, "Yb": {"effective_coordination_number": 5.3, "oxygen_bond_angstrom": 2.199, "share_of_its_oxygens_on_Si": 0.18, "share_of_its_oxygens_on_Hf": 0.59}}, "Si_O_Si_bridges": 44, "oxygens_on_one_Si": 8, "O_O_bonds": 0}, "structure_from_the_learned_potentials": {"cell_angstrom": [10.5, 10.5, 30.0], "elements": "O Si O O O Si Si Si Si O O Si O O Si O O Si O O O Si O O O O O Si Si Si O O O O O Si O Si O Si O O O Si Si O O O Si Si O O Si O Si O O O O O O Si O O Si O O O O O O Si Hf O O Hf O Hf O Hf O O Hf O Hf O O O O O Hf Hf Hf O O Hf O O O Hf O Hf O Hf O O O O Hf Hf Hf Hf O Hf O O O Hf O O O O O Hf O Hf O O O O Hf O O O O Hf O O O O O Hf O O O Mo Yb O O O O Mo Mo Mo O O O O O Yb O Yb O O O O O O Yb O", "tags": "00010110100001111010110111100011010001011100000110011110100001100101011122221121112222111111222122112222111122111222211221212211111221112122221111111111111111111111111111", "positions_angstrom": [[9.705, 2.914, 5.335], [5.353, 4.503, 6.746], [2.316, 9.972, 5.86], [6.005, 3.603, 10.639], [0.91, 6.389, 7.675], [8.211, 3.735, 13.701], [6.553, 9.508, 11.046], [0.956, 6.766, 6.076], [0.46, 6.914, 11.124], [6.154, 0.969, 7.941], [7.594, 1.298, 5.773], [10.492, 2.656, 8.485], [0.578, 3.699, 7.39], [7.534, 8.569, 10.179], [4.614, 2.792, 10.952], [1.506, 7.339, 9.964], [1.425, 10.099, 10.688], [9.18, 1.547, 6.111], [5.326, 9.977, 10.094], [6.654, 5.392, 6.366], [1.064, 3.122, 11.576], [0.844, 9.601, 12.155], [1.204, 1.643, 8.863], [9.77, 9.96, 12.304], [3.296, 9.254, 15.88], [4.716, 1.86, 12.275], [9.043, 4.225, 12.355], [7.882, 5.614, 7.372], [3.874, 9.891, 6.396], [2.011, 6.292, 8.861], [8.998, 2.971, 14.851], [6.719, 6.122, 10.2], [5.508, 2.968, 6.229], [1.111, 5.557, 11.749], [10.183, 0.298, 5.762], [0.75, 9.684, 6.325], [4.953, 0.424, 5.693], [7.965, 7.106, 9.715], [9.308, 1.839, 7.71], [1.98, 4.353, 11.057], [9.634, 0.212, 9.79], [3.509, 3.933, 11.339], [0.666, 5.363, 5.253], [6.073, 1.426, 6.375], [3.725, 6.947, 6.558], [9.153, 5.271, 6.527], [5.13, 4.514, 8.367], [2.053, 4.8, 9.486], [9.942, 3.246, 11.397], [10.303, 4.247, 6.068], [4.221, 5.457, 6.101], [9.832, 3.412, 9.778], [0.7, 0.117, 9.302], [3.779, 8.751, 13.248], [6.336, 4.687, 9.493], [3.804, 10.355, 7.96], [9.337, 1.862, 11.871], [2.442, 7.147, 5.622], [4.506, 8.368, 6.321], [0.769, 9.697, 7.958], [0.193, 8.203, 5.859], [6.347, 9.144, 14.115], [6.348, 8.793, 12.512], [7.91, 7.113, 8.022], [4.909, 0.551, 8.91], [0.732, 7.994, 12.284], [7.689, 4.542, 8.593], [4.288, 1.852, 9.672], [3.37, 6.848, 8.155], [1.692, 10.246, 13.402], [9.438, 6.799, 10.452], [9.009, 0.436, 11.272], [0.914, 6.556, 24.308], [0.906, 2.553, 22.74], [0.914, 5.079, 22.925], [4.412, 1.302, 24.321], [9.626, 3.481, 20.823], [2.499, 10.353, 19.197], [2.664, 5.405, 24.741], [1.117, 2.464, 20.675], [5.369, 10.439, 14.324], [4.567, 0.915, 18.973], [6.161, 3.965, 23.214], [6.164, 0.153, 24.747], [0.91, 1.298, 24.32], [7.91, 10.332, 22.926], [2.755, 6.467, 20.488], [3.772, 8.827, 18.804], [0.983, 8.878, 19.06], [6.061, 9.548, 17.548], [6.073, 4.986, 19.093], [4.401, 2.422, 20.589], [7.912, 6.554, 24.311], [4.409, 7.802, 22.733], [0.912, 10.334, 22.919], [10.03, 4.846, 19.117], [2.661, 2.595, 24.695], [7.907, 2.555, 22.735], [6.102, 1.269, 20.9], [9.626, 9.777, 19.32], [6.164, 7.844, 24.688], [7.911, 1.303, 24.319], [4.413, 10.33, 22.932], [2.662, 3.963, 23.219], [6.136, 6.41, 20.776], [8.068, 5.605, 19.253], [2.702, 3.624, 21.176], [2.697, 9.03, 21.102], [6.162, 9.216, 23.216], [9.661, 9.219, 23.205], [6.332, 10.245, 19.46], [4.75, 8.199, 17.174], [10.046, 6.408, 20.504], [4.413, 6.549, 24.316], [2.656, 7.847, 24.686], [9.654, 2.599, 24.697], [7.908, 7.804, 22.726], [1.2, 7.615, 20.66], [5.121, 6.793, 18.57], [9.663, 5.41, 24.739], [4.411, 5.078, 22.926], [6.249, 5.006, 16.979], [9.662, 7.85, 24.676], [4.408, 7.575, 20.492], [4.409, 2.551, 22.736], [2.661, 9.216, 23.211], [2.348, 3.672, 16.614], [1.09, 3.527, 19.032], [9.761, 8.953, 21.118], [5.846, 9.073, 20.984], [8.034, 7.16, 20.643], [9.663, 0.155, 24.736], [6.162, 5.403, 24.739], [7.879, 8.612, 19.36], [7.854, 9.654, 14.612], [7.686, 2.483, 20.542], [2.657, 0.153, 24.74], [6.88, 2.697, 13.42], [7.912, 5.082, 22.923], [0.914, 7.804, 22.722], [6.159, 2.596, 24.69], [9.66, 3.967, 23.22], [6.117, 3.799, 21.034], [3.632, 6.373, 16.277], [7.216, 3.185, 18.757], [8.842, 10.464, 15.983], [7.727, 3.45, 16.585], [2.685, 1.176, 20.684], [7.972, 1.19, 16.824], [9.276, 9.315, 17.244], [1.106, 5.747, 15.201], [2.05, 5.484, 16.562], [3.363, 10.02, 14.289], [5.162, 2.412, 14.066], [0.4, 0.95, 19.32], [4.462, 3.619, 18.915], [9.617, 3.845, 17.443], [8.182, 0.699, 19.618], [7.446, 4.98, 14.417], [0.662, 2.29, 17.27], [10.391, 0.711, 15.696], [5.674, 5.734, 15.138], [5.727, 2.378, 15.846], [1.033, 5.978, 17.964], [7.413, 0.346, 11.321], [5.866, 7.902, 15.097], [3.561, 1.469, 14.64], [2.368, 1.014, 17.543], [4.087, 2.242, 17.305], [4.607, 4.069, 14.088]]}, "structure_after_r2SCAN": {"cell_angstrom": [10.5, 10.5, 30.0], "elements": "O Si O O O Si Si Si Si O O Si O O Si O O Si O O O Si O O O O O Si Si Si O O O O O Si O Si O Si O O O Si Si O O O Si Si O O Si O Si O O O O O O Si O O Si O O O O O O Si Hf O O Hf O Hf O Hf O O Hf O Hf O O O O O Hf Hf Hf O O Hf O O O Hf O Hf O Hf O O O O Hf Hf Hf Hf O Hf O O O Hf O O O O O Hf O Hf O O O O Hf O O O O Hf O O O O O Hf O O O Mo Yb O O O O Mo Mo Mo O O O O O Yb O Yb O O O O O O Yb O", "tags": "00010110100001111010110111100011010001011100000110011110100001100101011122221121112222111111222122112222111122111222211221212211111221112122221111111111111111111111111111", "positions_angstrom": [[9.705, 2.914, 5.335], [5.353, 4.503, 6.746], [2.316, 9.972, 5.86], [5.998, 3.614, 10.626], [0.91, 6.389, 7.675], [8.168, 3.865, 13.53], [6.564, 9.559, 10.989], [0.956, 6.766, 6.076], [0.467, 6.942, 11.123], [6.154, 0.969, 7.941], [7.594, 1.298, 5.773], [10.492, 2.656, 8.485], [0.578, 3.699, 7.39], [7.543, 8.594, 10.154], [4.597, 2.811, 10.905], [1.516, 7.35, 9.956], [1.424, 10.106, 10.662], [9.18, 1.547, 6.111], [5.302, 9.974, 10.073], [6.654, 5.392, 6.366], [1.067, 3.15, 11.568], [0.811, 9.642, 12.122], [1.204, 1.643, 8.863], [9.726, 9.966, 12.235], [3.246, 9.487, 15.733], [4.673, 1.858, 12.206], [9.039, 4.32, 12.21], [7.882, 5.614, 7.372], [3.874, 9.891, 6.396], [2.011, 6.292, 8.861], [8.952, 3.097, 14.68], [6.727, 6.137, 10.194], [5.508, 2.968, 6.229], [1.133, 5.591, 11.749], [10.183, 0.298, 5.762], [0.75, 9.684, 6.325], [4.953, 0.424, 5.693], [7.976, 7.127, 9.711], [9.308, 1.839, 7.71], [1.981, 4.38, 11.052], [9.637, 0.253, 9.757], [3.517, 3.972, 11.3], [0.666, 5.363, 5.253], [6.073, 1.426, 6.375], [3.725, 6.947, 6.558], [9.153, 5.271, 6.527], [5.13, 4.514, 8.367], [2.034, 4.803, 9.476], [9.952, 3.276, 11.36], [10.303, 4.247, 6.068], [4.221, 5.457, 6.101], [9.845, 3.437, 9.748], [0.702, 0.123, 9.287], [3.793, 9.02, 13.092], [6.338, 4.701, 9.491], [3.804, 10.355, 7.96], [9.348, 1.898, 11.853], [2.442, 7.147, 5.622], [4.506, 8.368, 6.321], [0.769, 9.697, 7.958], [0.193, 8.203, 5.859], [6.354, 9.39, 14.022], [6.367, 8.9, 12.462], [7.91, 7.113, 8.022], [4.909, 0.551, 8.91], [0.745, 8.037, 12.269], [7.689, 4.542, 8.593], [4.278, 1.871, 9.626], [3.37, 6.848, 8.155], [1.612, 10.388, 13.332], [9.449, 6.83, 10.442], [8.996, 0.485, 11.226], [0.878, 6.89, 23.972], [0.869, 2.888, 22.404], [0.878, 5.413, 22.588], [4.376, 1.636, 23.985], [9.586, 3.836, 20.522], [2.481, 10.684, 18.884], [2.627, 5.739, 24.404], [1.069, 2.808, 20.348], [5.354, 10.673, 14.188], [4.509, 1.243, 18.667], [6.125, 4.299, 22.878], [6.128, 0.488, 24.411], [0.874, 1.633, 23.984], [7.874, 10.666, 22.59], [2.704, 6.834, 20.169], [3.77, 9.161, 18.54], [0.959, 9.246, 18.749], [6.031, 9.88, 17.275], [6.021, 5.293, 18.836], [4.341, 2.743, 20.277], [7.876, 6.889, 23.975], [4.372, 8.136, 22.397], [0.876, 10.668, 22.583], [9.979, 5.206, 18.813], [2.624, 2.93, 24.359], [7.871, 2.889, 22.399], [6.048, 1.609, 20.576], [9.593, 10.125, 19.007], [6.128, 8.179, 24.352], [7.875, 1.637, 23.983], [4.377, 10.664, 22.596], [2.626, 4.297, 22.883], [6.093, 6.743, 20.48], [8.01, 5.948, 18.94], [2.655, 3.949, 20.846], [2.652, 9.376, 20.787], [6.125, 9.551, 22.88], [9.625, 9.554, 22.869], [6.297, 10.583, 19.176], [4.753, 8.495, 16.936], [9.997, 6.778, 20.168], [4.376, 6.884, 23.98], [2.619, 8.182, 24.35], [9.618, 2.933, 24.361], [7.871, 8.139, 22.39], [1.15, 7.978, 20.335], [5.089, 7.09, 18.298], [9.627, 5.744, 24.402], [4.375, 5.413, 22.589], [6.14, 5.209, 16.712], [9.626, 8.184, 24.34], [4.36, 7.915, 20.201], [4.372, 2.885, 22.399], [2.624, 9.55, 22.875], [2.253, 4.011, 16.294], [1.014, 3.868, 18.713], [9.752, 9.32, 20.795], [5.82, 9.4, 20.679], [7.973, 7.493, 20.316], [9.627, 0.489, 24.4], [6.126, 5.737, 24.403], [7.85, 8.962, 19.057], [7.842, 9.958, 14.454], [7.651, 2.79, 20.268], [2.621, 0.487, 24.403], [6.885, 2.795, 13.21], [7.875, 5.416, 22.587], [0.878, 8.138, 22.386], [6.123, 2.93, 24.354], [9.624, 4.301, 22.884], [6.082, 4.125, 20.726], [3.603, 6.644, 15.997], [7.205, 3.512, 18.5], [8.931, 10.783, 15.749], [7.687, 3.726, 16.386], [2.629, 1.518, 20.354], [8.208, 1.516, 16.737], [9.336, 9.567, 16.95], [1.051, 6.145, 14.901], [1.978, 5.826, 16.27], [3.314, 10.263, 14.152], [5.217, 2.496, 13.954], [0.322, 1.306, 19.017], [4.428, 3.934, 18.624], [9.575, 4.247, 17.131], [8.147, 1.017, 19.388], [7.375, 5.109, 14.208], [0.561, 2.629, 16.962], [10.497, 0.96, 15.398], [5.611, 5.966, 14.903], [5.798, 2.481, 15.706], [0.971, 6.342, 17.674], [7.401, 0.423, 11.207], [5.87, 8.149, 14.988], [3.525, 1.681, 14.576], [2.294, 1.392, 17.276], [4.013, 2.579, 17.011], [4.652, 4.16, 13.97]]}, "run_times": ["melt and quench of 2 cells with the learned potential PET-MAD, 64 runs (170 atoms): 2,215 to 4,688 s each on 4 vCPUs (AMD EPYC, Intel Xeon).", "r²SCAN relaxation in VASP, 128 runs (170 atoms): 1,305 to 7,396 s each on 16 vCPUs (AMD EPYC, Intel Xeon).", "HSE06 single point in VASP, 4 runs (170 atoms): 1,923 to 3,424 s each on 16 vCPUs (AMD EPYC, Intel Xeon)."]}